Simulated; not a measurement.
{"formula": "Ca5Si2N6", "space_group": "C2/c", "property": "phonon spectrum", "method": {"name": "harmonic phonons by finite displacements in r²SCAN", "program": "The DFT code for the forces and phonopy 4.13 for the interpolation, with our own scripts for the force constants and sums", "known_error": "In our tests of r²SCAN on insulators without moments, the highest optical frequency at Γ, without any longitudinal shift, was typically 1.3% from the measured one (91 crystals) and the entropy at 298 K 1.2% (62), with nine in ten within about 6 and 4%, but one soft polar mode was 30% too low."}, "notes": ["The force constants are from frozen waves at 6 distinct wavevectors, on a superlattice that is at least 11 Å across.", "The LO–TO splitting is from Born charges and ε∞ found by perturbation theory with r²SCAN.", "The optical frequencies at Γ are without the shift of the longitudinal modes.", "The sums over the modes are given whether or not the crystal survives to each temperature, and leave out anharmonicity and thermal expansion.", "An instability between the calculated wavevectors could be missed, as could a weak one to a uniform strain.", "The Debye temperature is that of a Debye spectrum with the same mean frequency, and can lie far from the usual one, which rests on the sound waves.", "The dispersion's lines are in the reciprocal axes of the conventional cell, and run from Γ up to the wave that doubles the primitive cell. A point with * is interpolated, which is least sure for the lowest branches, and can make a real mode imaginary. At ζ = 0 the longitudinal modes have their shift for that direction.", "Wavevectors q are in the reciprocal axes of the conventional cell.", "The remaining notes are on the crystal's structure and ground state.", "The gap in r²SCAN is typically 20 to 30% too narrow, by our tests."], "values": {"has_imaginary_modes": false, "highest_frequency_cm-1": 945, "optical_frequencies_at_gamma_cm-1": [76, 80, 82, 103, 107, 111, 115, 128, 141, 161, 164, 171, 174, 177, 199, 202, 202, 212, 220, 225, 229, 241, 243, 250, 255, 260, 266, 275, 280, 283, 291, 292, 295, 304, 309, 311, 324, 325, 330, 333, 347, 397, 409, 413, 423, 438, 444, 452, 455, 455, 463, 470, 484, 496, 497, 545, 550, 582, 588, 612, 613, 649, 653, 732, 737, 761, 769, 782, 813, 814, 838, 852, 881, 888, 888], "highest_longitudinal_frequency_at_gamma_cm-1": 945, "frequencies_at_zone_boundary_cm-1": {"q = (0, 0, 1/2)": [52, 52, 56, 56, 88, 88, 101, 101, 129, 129, 132, 132, 146, 146, 171, 171, 191, 191, 206, 206, 218, 218, 222, 222, 237, 237, 251, 251, 272, 272, 281, 281, 286, 286, 295, 295, 309, 309, 318, 318, 331, 331, 360, 360, 404, 404, 429, 429, 439, 439, 450, 450, 458, 458, 495, 495, 503, 503, 547, 547, 586, 586, 612, 612, 655, 655, 734, 734, 771, 771, 813, 813, 833, 833, 884, 884, 888, 888], "q = (1/2, 1/2, 1/2)": [54, 84, 89, 97, 103, 114, 128, 134, 137, 140, 143, 159, 162, 172, 178, 184, 188, 201, 203, 207, 213, 223, 225, 226, 229, 239, 242, 246, 250, 257, 261, 278, 279, 281, 291, 291, 294, 301, 302, 325, 326, 335, 343, 344, 375, 385, 390, 418, 439, 450, 451, 456, 466, 471, 476, 481, 497, 497, 551, 558, 584, 590, 598, 602, 698, 703, 741, 742, 755, 762, 784, 807, 810, 847, 874, 881, 883, 911], "q = (1/2, 1/2, 0)": [58, 87, 90, 94, 111, 112, 124, 137, 138, 143, 148, 153, 162, 166, 183, 183, 191, 202, 203, 208, 212, 223, 224, 225, 231, 233, 239, 241, 247, 247, 266, 268, 282, 284, 293, 294, 295, 299, 316, 318, 327, 342, 344, 344, 372, 388, 395, 410, 436, 443, 456, 459, 465, 465, 478, 480, 495, 504, 552, 556, 588, 589, 597, 600, 701, 702, 740, 741, 758, 761, 790, 792, 819, 848, 873, 874, 890, 910], "q = (1, 0, 0)": [63, 80, 82, 92, 107, 118, 122, 131, 138, 169, 170, 172, 173, 176, 176, 177, 192, 195, 199, 212, 212, 230, 230, 235, 249, 253, 254, 254, 260, 260, 263, 270, 285, 287, 288, 293, 296, 296, 297, 303, 311, 324, 330, 347, 384, 385, 395, 399, 403, 436, 446, 449, 460, 472, 474, 483, 489, 491, 569, 569, 581, 594, 610, 613, 656, 660, 734, 739, 746, 764, 782, 808, 815, 862, 882, 910, 911, 913], "q = (1, 0, 1/2)": [77, 77, 90, 90, 116, 116, 122, 122, 159, 159, 161, 161, 174, 174, 187, 187, 195, 195, 201, 201, 214, 214, 231, 231, 248, 248, 255, 255, 265, 265, 268, 268, 276, 276, 291, 291, 295, 295, 309, 309, 317, 317, 342, 342, 388, 388, 397, 397, 414, 414, 446, 446, 466, 466, 484, 484, 488, 488, 569, 569, 588, 588, 611, 611, 658, 658, 737, 737, 755, 755, 790, 790, 840, 840, 900, 900, 912, 912]}, "dispersion_cm-1": {"(ζ, 0, 0)": {"ζ = 0": [0, 0, 0, 76, 82, 87, 107, 111, 114, 128, 141, 152, 161, 164, 171, 174, 177, 202, 202, 205, 214, 220, 225, 229, 241, 244, 250, 260, 266, 274, 275, 280, 283, 291, 292, 295, 309, 311, 315, 325, 330, 333, 347, 378, 398, 409, 413, 423, 438, 444, 455, 455, 456, 463, 472, 484, 496, 497, 550, 555, 582, 588, 612, 613, 649, 653, 732, 737, 761, 769, 792, 813, 814, 838, 881, 888, 888, 946], "ζ = 1/2*": [61, 64, 79, 87, 108, 114, 115, 124, 126, 139, 153, 157, 168, 169, 174, 179, 189, 191, 203, 207, 217, 222, 231, 235, 244, 246, 252, 253, 257, 260, 262, 277, 282, 283, 291, 295, 296, 305, 310, 319, 323, 342, 342, 355, 378, 385, 412, 419, 427, 443, 447, 452, 458, 469, 477, 477, 489, 491, 562, 563, 583, 589, 612, 613, 655, 655, 733, 738, 753, 771, 786, 798, 816, 857, 874, 894, 907, 935], "ζ = 1": [63, 80, 82, 92, 107, 118, 122, 131, 138, 169, 170, 172, 173, 176, 176, 177, 192, 195, 199, 212, 212, 230, 230, 235, 249, 253, 254, 254, 260, 260, 263, 270, 285, 287, 288, 293, 296, 296, 297, 303, 311, 324, 330, 347, 384, 385, 395, 399, 403, 436, 446, 449, 460, 472, 474, 483, 489, 491, 569, 569, 581, 594, 610, 613, 656, 660, 734, 739, 746, 764, 782, 808, 815, 862, 882, 910, 911, 913]}, "(0, ζ, 0)": {"ζ = 0": [0, 0, 0, 80, 82, 84, 103, 107, 111, 115, 128, 147, 161, 164, 171, 174, 184, 199, 202, 202, 212, 220, 227, 229, 241, 243, 255, 260, 262, 266, 280, 283, 288, 291, 292, 301, 304, 311, 312, 324, 325, 330, 347, 381, 397, 409, 414, 423, 438, 444, 452, 455, 463, 470, 478, 484, 496, 497, 545, 550, 582, 588, 612, 613, 649, 724, 732, 737, 761, 782, 791, 813, 814, 838, 852, 881, 888, 896], "ζ = 1/2*": [60, 79, 82, 94, 97, 111, 120, 122, 148, 153, 155, 159, 162, 169, 173, 180, 187, 196, 197, 206, 209, 217, 221, 223, 236, 237, 240, 246, 257, 262, 272, 273, 276, 280, 288, 291, 293, 302, 309, 314, 329, 343, 345, 354, 372, 385, 404, 422, 432, 439, 445, 457, 461, 470, 473, 488, 492, 501, 553, 557, 585, 591, 596, 601, 696, 713, 738, 742, 760, 768, 783, 807, 813, 843, 861, 880, 891, 906], "ζ = 1": [63, 80, 82, 92, 107, 118, 122, 131, 138, 169, 170, 172, 173, 176, 176, 177, 192, 195, 199, 212, 212, 230, 230, 235, 249, 253, 254, 254, 260, 260, 263, 270, 285, 287, 288, 293, 296, 296, 297, 303, 311, 324, 330, 347, 384, 385, 395, 399, 403, 436, 446, 449, 460, 472, 474, 483, 489, 491, 569, 569, 581, 594, 610, 613, 656, 660, 734, 739, 746, 764, 782, 808, 815, 862, 882, 910, 911, 913]}, "(0, 0, ζ)": {"ζ = 0": [0, 0, 0, 76, 81, 82, 107, 111, 112, 128, 130, 141, 161, 164, 171, 174, 177, 202, 202, 204, 217, 220, 225, 229, 241, 250, 251, 257, 260, 266, 275, 280, 283, 291, 292, 295, 305, 309, 311, 325, 328, 330, 333, 397, 402, 409, 413, 423, 438, 444, 455, 455, 458, 463, 484, 496, 497, 511, 545, 550, 582, 588, 612, 613, 653, 657, 732, 737, 769, 773, 813, 814, 828, 838, 881, 886, 888, 888], "ζ = 1/4*": [28, 28, 54, 71, 74, 85, 99, 110, 122, 128, 133, 136, 148, 167, 170, 173, 181, 197, 201, 207, 217, 218, 220, 230, 238, 240, 253, 253, 265, 275, 277, 282, 282, 287, 291, 303, 305, 307, 313, 325, 328, 331, 339, 384, 399, 410, 422, 425, 436, 446, 452, 453, 458, 459, 490, 496, 498, 509, 545, 549, 583, 588, 612, 613, 654, 657, 732, 736, 769, 773, 813, 814, 829, 837, 882, 885, 888, 888], "ζ = 1/2": [52, 52, 56, 56, 88, 88, 101, 101, 129, 129, 132, 132, 146, 146, 171, 171, 191, 191, 206, 206, 218, 218, 222, 222, 237, 237, 251, 251, 272, 272, 281, 281, 286, 286, 295, 295, 309, 309, 318, 318, 331, 331, 360, 360, 404, 404, 429, 429, 439, 439, 450, 450, 458, 458, 495, 495, 503, 503, 547, 547, 586, 586, 612, 612, 655, 655, 734, 734, 771, 771, 813, 813, 833, 833, 884, 884, 888, 888]}}, "density_of_states": {"bin_width_cm-1": 50, "percent_of_modes": [0, 5, 8, 10, 12, 12, 8, 4, 5, 9, 1, 5, 2, 2, 3, 4, 3, 4, 2]}, "mean_frequency_cm-1": 390, "mean_frequency_by_element_cm-1": {"Ca": 212, "Si": 512, "N": 497}, "debye_temperature_of_the_mean_frequency_K": 748, "widest_gap_cm-1": 36, "branch_groups": [{"branches": 58, "range_cm-1": [0, 511], "kinetic_energy_percent": {"Ca": 51, "N": 37, "Si": 11}}, {"branches": 2, "range_cm-1": [545, 570], "kinetic_energy_percent": {"N": 73, "Si": 23}}, {"branches": 4, "range_cm-1": [581, 613], "kinetic_energy_percent": {"N": 76, "Si": 23}}, {"branches": 2, "range_cm-1": [649, 724], "kinetic_energy_percent": {"N": 60, "Si": 38}}, {"branches": 12, "range_cm-1": [732, 945], "kinetic_energy_percent": {"N": 72, "Si": 27}}], "zero_point_energy_meV_per_atom": 72.5, "vibrational_free_energy_meV_per_atom": {"50 K": 72, "100 K": 71, "200 K": 63, "298 K": 47, "600 K": -34, "1000 K": -197}, "vibrational_entropy_J_per_K_mol_atoms": {"50 K": 1.0, "100 K": 4.2, "200 K": 11.7, "298 K": 18.3, "600 K": 32.8, "1000 K": 44.9}, "isochoric_heat_capacity_J_per_K_mol_atoms": {"50 K": 2.4, "100 K": 7.3, "200 K": 14.4, "298 K": 18.3, "600 K": 22.8, "1000 K": 24.1}, "isochoric_specific_heat_at_298_K_J_per_g_K": 0.7, "mean_on_site_force_constant_N_per_m": {"Ca": 128, "Si": 532, "N": 245}, "rms_displacement_along_one_axis_at_298_K_Å": {"Ca": 0.095, "Si": 0.066, "N": 0.084}, "rms_displacement_along_one_axis_at_0_K_Å": {"Ca": 0.05, "Si": 0.041, "N": 0.057}, "rms_displacement_by_axis_at_298_K_Å": {"Ca": {"a": 0.098, "b": 0.091, "c": 0.091}, "Si": {"a": 0.064, "b": 0.07, "c": 0.062}, "N": {"a": 0.088, "b": 0.086, "c": 0.077}}}, "structure": {"cell": {"a": 9.788, "b": 6.029, "c": 12.696, "beta": 100.23}, "sites": [["Ca", "4e", 0, 0.119, 0.25], ["Ca", "8f", 0.0646, 0.2399, 0.9989], ["Ca", "8f", 0.1534, 0.4142, 0.7163], ["Si", "8f", 0.2233, 0.37, 0.4241], ["N", "8f", 0.0584, 0.4566, 0.3727], ["N", "8f", 0.1511, 0.0419, 0.6478], ["N", "8f", 0.2242, 0.0689, 0.4376]], "relaxed_in": "r²SCAN", "starting_structure": "a calculated one from the Materials Project"}, "ground_state": {"method": "r²SCAN", "program": "dft", "energy_above_hull_meV_per_atom": 0, "magnetic_order": "none"}, "notes_on_the_results": {"notes": ["The zone's boundary is listed only where a wave doubles the cell. The softest mode there has 73% of its kinetic energy on Ca, 16% on N and 11% on Si. Ca moves furthest."]}, "run_times": {"this_property": ["r²SCAN single point, 179 runs: from 11 s (26 atoms, 64 k-points) to 34 s (52 atoms, 32 k-points) on 16 vCPUs (AMD EPYC), summing to 75 min.", "r²SCAN DFPT permittivity and Born charges with their ground state (26 atoms, 50 k-points, further k-points of its own for the field's response): 34 s on 16 vCPUs (AMD EPYC).", "phonopy, phonon spectrum and thermal properties from given force constants (26 atoms): 16 s on 4 vCPUs (Intel Xeon).", "phonopy, phonon density of states from given force constants (26 atoms): 5 s on 4 vCPUs (Intel Xeon).", "phonopy, phonon dispersion from given force constants (26 atoms): 2 s on 4 vCPUs (Intel Xeon).", "Together these used 20 vCPU-hours."]}}